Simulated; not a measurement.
{"formula": "Hg2CdS3", "space_group": "Cc", "property": "barrier to an ion's migration", "of": {"ion": "Cd", "charge": 2, "mechanism": "interstitial", "path": "the easiest that leads in all three directions"}, "method": {"name": "r²SCAN+rVV10 in a supercell, on paths from nudged elastic bands in the learned potential PET-MAD", "program": "The DFT code, with UPET 0.3.1 and ASE 3.30 for the paths", "known_error": "For insulators' own interstitials we have compared only four barriers with measurements, and plain r²SCAN was 0.2 to 0.4 eV too low for F in three fluorites, and 0.06 for Ag in AgBr."}, "notes": ["The barrier is the least energy, above the lowest form of one isolated interstitial, at which the hops that were found join into one network in three directions. The energy to make the interstitial, its binding to other defects, and zero-point motion are left out.", "The supercell has 60 atoms and repeats every 11.8 Å, with the crystal's lattice held. The interstitial is made by adding Cd²⁺, against a uniform background charge, so no polaron goes with it.", "The limiting hop is that of DFT's path, and needn't be the one that sets the potential's own barrier.", "The search follows a limited number of forms and hops, and can miss a lower path.", "Fixed settings of the search for hops, unless a run says otherwise: BFGS relaxes the defect's forms to 0.015 eV/Å or for 150 steps, whichever comes first. Each hop is first relaxed halfway along, in up to 5 of the roomiest ways past the atoms in between. Only hops that may bear on a barrier, and a few more, get a band, by one of those ways. Another way gets one only if its middle lies below that band's top, so a lower way can be missed. A band starts with 5 to 9 images between its ends, and has springs of 1 eV/Å² and the improved tangent. FIRE moves it to 0.3 eV/Å or for 25 steps, and then, with its top image climbing and looser limits for the others, to 0.04 eV/Å or for 80 steps. A band that passes a resting place is split there. A top image that hasn't settled is then moved on its own, by BFGS. A hop is given up if its ends relax to other places, if over 0.12 eV/Å is left on its top image, or if an atom jumps over 2.2 Å between images. In a larger cell BFGS relaxes each form and saddle to 0.01 eV/Å or for 110 steps, with a saddle kept from moving along its unstable mode, or along its band if none is found. It counts as lost there if its fastest atom's distance to one of its 4 nearest neighbours changes by over 0.3 Å. Any band still running 120 minutes into the search is stopped, and so is any relaxation at 180 minutes.", "Fixed settings of the denser bands in PET-MAD: up to 12 hops that still have no saddle, and may decide the easiest path or the barrier that was asked for, get such bands from two starts, and keep the lower. Those have 7 to 35 images between their ends, whatever number the run has set, and springs of 5 eV/Å². FIRE moves them whole for up to 250 steps, and only then do their top images climb, by BFGS. They are given up 220 minutes into the search, and in this potential the search's other two limits on time are 180 minutes longer than usual.", "Fixed settings of DFT's correction of a hop: it takes up to 10 quasi-Newton steps, which start from the potential's force constants and move no atom over 0.2 Å. They end once the next is predicted to change the energy by under 0.02 eV, or 0.06 after the last that is allowed, and that change is added. A saddle whose first forces reach 0.15 eV/Å (rms) is also tested by a step off it, if any step is left.", "The values leave out spin–orbit coupling."], "caution": "Some of these results are doubtful; see the notes after them.", "values": {"barrier_in_all_three_directions_eV": 0.36, "hops_calculated_in_DFT": [{"between": "form C and form D", "length_Å": 4.02, "saddle_above_the_lowest_form_eV": 0.29}, {"between": "form C and form D", "length_Å": 4.39, "saddle_above_the_lowest_form_eV": 0.34}, {"between": "form A and form C", "length_Å": 2.64, "saddle_above_the_lowest_form_eV": 0.34}, {"between": "form B and form D", "length_Å": 2.67, "saddle_above_the_lowest_form_eV": 0.35}, {"between": "form A and form B", "length_Å": 3.98, "saddle_above_the_lowest_form_eV": 0.35}, {"between": "form D and form D", "length_Å": 4.16, "direction": "along ⟨101⟩", "saddle_above_the_lowest_form_eV": 0.36}, {"between": "form A and form D", "length_Å": 2.6, "saddle_above_the_lowest_form_eV": 0.36}, {"between": "form A and form D", "length_Å": 4.73, "saddle_above_the_lowest_form_eV": 0.36}, {"between": "form B and form C", "length_Å": 2.19, "saddle_above_the_lowest_form_eV": 0.37}, {"between": "form B and form D", "length_Å": 4.87, "saddle_above_the_lowest_form_eV": 0.38}, {"between": "form A and form C", "length_Å": 4.85, "saddle_above_the_lowest_form_eV": 0.39}, {"between": "form C and form D", "length_Å": 4.2, "saddle_above_the_lowest_form_eV": 0.39}, {"between": "form B and form D", "length_Å": 4.69, "saddle_above_the_lowest_form_eV": 0.4}, {"between": "form A and form D", "length_Å": 2.77, "saddle_above_the_lowest_form_eV": 0.4}, {"between": "form A and form B", "length_Å": 4.02, "saddle_above_the_lowest_form_eV": 0.4}, {"between": "form B and form B", "length_Å": 4.11, "direction": "in the bc plane", "saddle_above_the_lowest_form_eV": 0.41}, {"between": "form B and form C", "length_Å": 4.66, "saddle_above_the_lowest_form_eV": 0.41}, {"between": "form A and form C", "length_Å": 4.69, "saddle_above_the_lowest_form_eV": 0.41}, {"between": "form A and form D", "length_Å": 4.64, "saddle_above_the_lowest_form_eV": 0.42}, {"between": "form C and form D", "length_Å": 4.07, "saddle_above_the_lowest_form_eV": 0.42}], "energy_above_the_lowest_form_eV": {"form A": 0.0, "form B": 0.03, "form C": 0.28, "form D": 0.29}, "neighbours_of_the_moving_ion": {"at_the_limiting_saddle": "3 S at 2.40 to 2.74 Å and 2 Hg at 3.13 to 3.34 Å", "nearest_other_atom_there": "Cd at 3.14 Å", "nearest_S_there_had_they_not_moved": "2.06 to 2.97 Å"}, "by_the_learned_potential_alone": {"barrier_in_all_three_directions_without_size_correction_eV": 0.38, "energies_along_the_limiting_hop_without_size_correction_eV": [0.25, 0.34, 0.34, 0.34, 0.31, 0.19, 0.02, 0.16, 0.24, 0.22, 0.21, 0.35, 0.35, 0.33, 0.25], "limiting_hop_bows_by_Å": 1.9}}, "structure": {"cell": {"a": 7.2, "b": 12.468, "c": 7.207, "beta": 109.52}, "sites": [["Hg", "4a", 0.0004, 0.0831, -0.0008], ["Hg", "4a", 0, 0.2507, 0.5], ["Cd", "4a", 0.4993, 0.0834, 0.4988], ["S", "4a", 0.3727, 0.4163, 0.1234], ["S", "4a", 0.3766, 0.0818, 0.1264], ["S", "4a", 0.3762, 0.249, 0.624]], "relaxed_in": "r²SCAN+rVV10", "starting_structure": "a calculated one from the Alexandria database"}, "ground_state": {"method": "r²SCAN+rVV10", "program": "dft", "energy_above_hull_meV_per_atom": 32, "magnetic_order": "none"}, "notes_on_the_results": {"notes": ["The potential's own figures, the hops' lengths and the neighbours at the saddle come from structures that the learned potential PET-MAD relaxed and DFT didn't. The potential was trained on r²SCAN, and has no notion of charge.", "As the potential relaxes it in this supercell, without DFT, the interstitial can rest in several forms. Form A is at (0.13, 0.24, 0.85), with 6 S at 2.70 to 2.83 Å, 3 Hg at 3.36 to 3.47 Å and 1 Cd at 3.09 Å (3 atoms of Hg have moved up to 1.2 Å). Form B, which is 0.02 eV higher, is at (0.60, 0.58, 0.36), with 6 S at 2.71 to 2.84 Å, 3 Hg at 3.36 to 3.42 Å and 1 Cd at 3.11 Å (3 atoms of Hg have moved up to 1.2 Å). Form C, which is 0.22 eV higher, is at (0.28, 0.58, 0.26), with 4 S at 2.53 to 2.61 Å, 4 Hg at 3.21 to 3.29 Å and 2 Cd at 3.17 Å. Form D, which is 0.24 eV higher, is at (0.25, 0.26, 0.26), with 4 S at 2.53 to 2.57 Å, 4 Hg at 3.20 to 3.27 Å and 2 Cd at 3.10 to 3.15 Å.", "The path passes a resting place that DFT didn't calculate, and that the potential, on a structure that it alone relaxed, puts within 0.21 eV of the lowest form. If DFT had it lower than that form, the barrier would be higher by the difference. For the lowest interstitial, the limiting saddle, the other forms and 8 of the other saddles, DFT's energy is that of a structure which the potential relaxed and DFT didn't, since DFT's forces on it were already small.", "The barrier isn't corrected for the strain between the defect and its periodic copies, which is often worth 0.1 eV. The potential's correction, from a cell of 300 atoms (19.1 Å), wasn't applied, since not every form and saddle could be followed into that cell.", "In the potential, and before any correction for the cell's size, the limiting hop has a resting place on the way, 0.33 eV below the saddle.", "On the potential's interstitial and saddle, r²SCAN+rVV10 found forces of 0.05 eV/Å (rms), for which the change from relaxing, under 0.02 eV, was only estimated.", "Of 40 candidate hops, the potential has a finished band for 22. The search dropped 4 of the 40 beforehand, for lying over about 5 eV halfway or for sliding to another resting place. With no correction for the cell's size, it has the limiting hop's top at 0.35 eV. The lowest hops that this calculation left to the potential are one from form B to form D, of 4.67 Å, with its top at 0.38 eV by a path that bows 2.6 Å; one from form B to form C, of 4.69 Å, at 0.49 eV. Those with no finished band include one from form C to form C, of 4.16 Å in the bc plane, whose roughly relaxed middle lies at 0.56 eV.", "The easiest path, which crosses the crystal along [101], takes 0.34 eV, by a calculation that rests partly on structures which only the potential relaxed.", "To the potential this lattice is squeezed, with a mean pressure of 1.1 GPa, which can shift its own values.", "In the supercell the potential has 0.39 eV for the saddle that limits its own easiest path, and on the same structures, with no atom moved, a second potential, PET-OMat, has 0.28 eV.", "The remaining notes are on the crystal's structure and ground state.", "In r²SCAN+rVV10, a gap as narrow as this crystal's is often half the real one, or less."]}, "run_times": {"this_property": ["The learned potential PET-MAD, relaxations and nudged elastic bands for an interstitial's hops, then single points of the smaller cell in PET-OMat (61 atoms, at least 22 paths, minima and saddles relaxed again with 301 atoms): 55 min on 16 vCPUs (AMD EPYC).", "The learned potential PET-MAD, finite-difference Hessian to precondition DFT's steps, 24 runs (61 atoms): 28 to 35 s each on 4 vCPUs (Intel Xeon), summing to 13 min.", "r²SCAN+rVV10 single point, 39 runs (61 atoms, 4 k-points, charged cell): 10 to 23 s each on 16 vCPUs (AMD EPYC), summing to 11 min.", "Together these used 19 vCPU-hours."]}}